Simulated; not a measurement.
{"formula": "KZnCrTe3", "space_group": "P2_1/m", "property": "magnetic ground state among collinear orders", "method": {"name": "r²SCAN+rVV10", "program": "dft", "known_error": "On insulators without a U in our tests, it told rightly whether a magnet has a net moment or is an antiferromagnet in 124 of 135, missed measured ordered moments by 0.4 μB on average, and gave an order to 9 of 22 that really have none. Its competing phases and elements may have used any of our builds. Put on one zero, their energies agreed within 0.13 meV per atom in nine of ten, but about one magnetic run in fifty ended in another state."}, "notes": ["The moments are spins alone, and a site's is that within a sphere whose radius is about 0.4 of its atom's shortest bond.", "A label such as Te1 counts that element's sites, in the structure's order.", "The values with spin–orbit coupling rest on a further run, with no atom moved and the spins started along c. All the others leave it out.", "Without a U, the gap in r²SCAN+rVV10 of a compound with moments on an open d shell can be several times too narrow.", "With spin–orbit coupling a gap in r²SCAN+rVV10 is usually too narrow, so it needn't be nearer the real one than the gap without."], "caution": "Some of these results are doubtful; see the notes after them.", "values": {"magnetic_order": "ferromagnetic", "kind_of_order_is_decided_in_this_method": false, "net_moment_μB_per_formula_unit": 3.0, "magnetisation_T": 0.2, "site_moments_μB": {"Cr": 3.22, "Te1": -0.07, "Te2": -0.18}, "with_spin_orbit": {"sizes_of_spin_moments_μB": {"Cr": 3.22, "Te": {"from": 0.02, "to": 0.18}}, "net_spin_moment_μB_per_formula_unit": 3.01}, "without_it_on_the_same_k_points": {"sizes_of_spin_moments_μB": {"Cr": 3.22, "Te": {"from": 0.02, "to": 0.18}}, "net_spin_moment_μB_per_formula_unit": 3.0}, "list_of_orders": [{"order": "parallel spins", "energy_meV_per_magnetic_atom": 0}, {"order": "spins opposed in none of the Cr–Cr pairs at 4.00 Å, all at 7.70 Å and none at 7.95 Å", "energy_meV_per_magnetic_atom": 0.4}, {"order": "spins opposed in none of the Cr–Cr pairs at 4.00 Å, none at 7.70 Å and all at 7.95 Å", "energy_meV_per_magnetic_atom": 1.1}, {"order": "spins opposed in none of the Cr–Cr pairs at 4.00 Å, all at 7.70 Å and all at 7.95 Å", "energy_meV_per_magnetic_atom": 1.4}, {"order": "spins opposed in all of the Cr–Cr pairs at 4.00 Å, none at 7.70 Å and all at 7.95 Å", "energy_meV_per_magnetic_atom": 58}]}, "structure": {"cell": {"a": 8.975, "b": 4.143, "c": 10.083, "beta": 109.26}, "sites": [["K", "2e", 0.2131, 0.25, 0.2483], ["Zn", "2e", 0.0775, 0.25, 0.6016], ["Cr", "2e", 0.6686, 0.25, 0.1431], ["Te", "2e", 0.1235, 0.25, 0.8679], ["Te", "2e", 0.5353, 0.25, 0.8587], ["Te", "2e", 0.7617, 0.25, 0.4496]], "relaxed_in": "r²SCAN+rVV10", "starting_structure": "a calculated one from the Alexandria database"}, "ground_state": {"method": "r²SCAN+rVV10", "program": "dft", "energy_above_hull_meV_per_atom": 25}, "notes_on_the_results": {"notes": ["By their coarse meshes of k-points, the list's energies can be several meV off.", "The magnetic order is undecided, since the lowest states are too close to rank with confidence. One of them has opposed spins and no net moment, and the values are for another.", "This is the lowest state found from ten collinear starts. The list's distances and energies, per Cr, are from rougher runs with fewer k-points, on the structure relaxed from parallel spins. With the full k-points, and relaxed only where that promised a gain, the best other state lies 0.4 meV per Cr higher. The gap depends on the order: in r²SCAN+rVV10 and on the same k-points, another state, with opposed spins and no net moment, has a gap that is 0.11 eV wider. In the rougher runs, an opposed order at +1.1 meV per Cr has a gap in r²SCAN+rVV10 that is 0.33 eV wider than parallel spins'. The list leaves out further states, from +30 up."]}}